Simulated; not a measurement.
{"formula": "TaMnPt2", "space_group": "P4/mmm", "property": "electric field gradients and quadrupole couplings", "method": {"name": "r²SCAN", "program": "dft", "known_error": "These runs use the DFT code's usual PAW data, as the ground state did."}, "notes": ["The gradients are for atoms at rest. Vzz is the tensor's principal value of largest size. A coupling is the size of eQVzz/h, for the isotope's tabulated quadrupole moment Q (Stone, IAEA, INDC(NDS)-0833, 2021).", "Spin–orbit coupling is left out, which can move the gradients at and beside Ta and Pt. In our tests it moved some heavy elements' by next to nothing, and Bi's in Bi₂Se₃ by over half.", "We haven't compared a gradient at Pt with measurement, so the known error doesn't cover it.", "The gradients are those of the magnetic state, whose order, uneven filling of the orbitals or slight distortion can give a site a gradient or an asymmetry that the structure's symmetry forbids. Where it makes a site's atoms differ, the largest is given. An NQR line leaves out the hyperfine field of that order, which would split it.", "The remaining notes are on the crystal's structure and ground state.", "The magnetic orders were compared without spin–orbit coupling, which is strong on Ta, and can change which is lowest.", "r²SCAN can give a metal moments that are too large, or that the real one lacks, and can choose the wrong order."], "caution": "Some of these results are doubtful; see the notes after them.", "structure": {"cell": {"a": 3.895, "c": 3.969}, "sites": [["Ta", "1a", 0, 0, 0], ["Mn", "1c", 0.5, 0.5, 0], ["Pt", "2e", 0, 0.5, 0.5]], "relaxed_in": "r²SCAN", "starting_structure": "a calculated one from the Alexandria database"}, "values": {"sites": {"Ta": {"Vzz_1e21_V_per_m2": 0.7, "asymmetry": 0.0, "isotope": "181Ta", "quadrupole_coupling_size_MHz": 53.3, "highest_NQR_line_MHz": 11.4}, "Mn": {"Vzz_1e21_V_per_m2": 2.18, "asymmetry": 0.0, "isotope": "55Mn", "quadrupole_coupling_size_MHz": 17.4, "highest_NQR_line_MHz": 5.23}, "Pt": {"Vzz_1e21_V_per_m2": 2.45, "asymmetry": 0.27, "Vzz_axis": "at right angles to c"}}}, "ground_state": {"method": "r²SCAN", "program": "dft", "energy_above_hull_meV_per_atom": 103, "magnetic_order": "ferrimagnetic"}, "notes_on_the_results": {"notes": ["By Löwdin's projections in the DFT code, Pt's d orbitals hold 8.91 electrons, and dxy + dx²−y² − (dxz + dyz)/2 − dz² is +0.05, with z along the axis of Vzz. These counts move charge from anions to cations, so they compare only between sites with like neighbours, and to about 0.03 electron. A positive imbalance makes Vzz more positive, but uneven p orbitals, which aren't counted, often outweigh it.", "The gradient at Pt is what is left of large parts that cancel.", "At Ta and Mn, a coarser mesh of k-points may change the gradient by up to a quarter, or by 0.04 × 10²¹ V/m² where it is small.", "The remaining notes are on the crystal's structure and ground state.", "Another structure of this formula, one from Alexandria in space group I4/mmm, lies 66 meV per atom below the crystal."]}, "run_times": {"this_property": ["r²SCAN single point with electric field gradients (4 atoms, 16,000 k-points, spin-polarised): 49 s on 16 vCPUs (Intel Xeon).", "r²SCAN single point with electric field gradients on a coarser k-mesh as a check (4 atoms, 6,300 k-points, spin-polarised): 81 s on 4 vCPUs (Intel Xeon).", "r²SCAN single point (4 atoms, 3,528 k-points, spin-polarised): 2.3 min on 4 vCPUs (Intel Xeon).", "Together these used 28 vCPU-minutes."]}}